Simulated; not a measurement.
{"material": "amorphous GeSiO₄ on 4H-SiC", "family": "amorphous insulators on GaN and silicon carbide", "design": {"channel": "4H-SiC", "host": "Ge", "guest": "Si", "share": 0.5, "nitrogen": 0}, "what": "one periodic stack of amorphous GeSiO₄ and 4H-SiC(0001), with two interfaces", "formula": "C120Ge18H24O84Si138", "method": "Quenched from the melt with the learned potential PET-MAD, and partly relaxed in r²SCAN with the channel's inner planes held. The barriers use this stack's line-up, HSE06 edges for the channel, and dielectric-dependent PBE0 edges for the vibrating glass. The channel is two mirrored halves, whose backs are capped with hydrogen and face each other across a gap.", "check_against_measurements": {"summary": "Barriers for holes were compared with 18 photoemission values from three groups, mostly of simple oxides on GaN. A change of insulator within one group's values was 0.63 eV off, against 1.03 eV for predicting no change, but among the metal oxides alone it was hardly better than predicting no change. Barriers for electrons failed the same check (1.6 eV off, no better than no change), and oxynitrides, the interface's own dipole and the other properties are unchecked.", "properties": {"barrier for holes": {"bar": "missed, with an error in a change of 0.63 eV, where 0.5 was allowed and predicting no change gives 1.03", "least_change_taken_as_resolved": "0.65 eV"}}, "failed": {"barrier for electrons": "an error in a change of 1.63 eV, against a bar of 0.50 and 1.60 for predicting no change"}}, "known_limit": "Against 12 measured cases on GaN and SiC, ten of this method's conduction edges were within about 0.8 eV, as often high as low. MgO's was about 3 eV too low, and that of an oxide of Al and Ti 1.5 eV too high. So a change in the barrier for electrons between insulators was no better than predicting none.", "caveats": ["By our own rule, a cell is partly crystallised if its cations' strongest Bragg peak is over half a perfect crystal's. Glassy ones have 0.15 to 0.4 of it, and some lie between.", "The hybrid's gaps of these glasses can miss those of real films by about 2 eV either way. Silica's is 9.9 eV against a measured 8.9 (Afanas'ev and Stesmans, 2000), and MgO's barriers on GaN are 2.3 eV for holes and 0.1 for electrons, against a measured 1.2 and 2.8 (Supardan and colleagues, 2019)."], "against_photoemission": "This very pair wasn't compared. In the check's SiO₂ on 4H-SiC, the insulator's conduction edge over the channel's valence edge is 0.13 eV above one group's measured value, and the barrier for holes is 0.88 eV above one group's measured value. This design may miss by another amount.", "quench_ps": 13.8, "partly_crystallised": false, "strongest_bragg_peak_of_the_cations": 0.216, "barriers_ev": {"electrons": 0.324, "holes": 4.754}, "r2scan_gap_at_one_k_point_ev": 1.426, "largest_force_left_ev_angstrom": 0.059, "structure_from_learned_potential": {"lattice_angstrom": [[9.228, 5.328, 0.0], [-9.228, 5.328, 0.0], [0.0, 0.0, 46.209]], "sites_fractional": [["Si", 0.0046, 0.5094, 0.5929], ["Si", 0.1739, 0.8399, 0.5919], ["Si", 0.0005, 0.0039, 0.5925], ["Si", 0.1709, 0.3381, 0.5932], ["Si", 0.3375, 0.6735, 0.593], ["Si", 0.3361, 0.174, 0.5933], ["Si", 0.5023, 0.5032, 0.5931], ["Si", 0.6725, 0.8418, 0.593], ["Si", 0.5049, 0.0062, 0.5916], ["Si", 0.6701, 0.3353, 0.5931], ["Si", 0.8368, 0.6699, 0.5929], ["Si", 0.8381, 0.1692, 0.5919], ["C", 0.1714, 0.6722, 0.5787], ["C", 0.3376, 0.0079, 0.5791], ["C", 0.1683, 0.1701, 0.5793], ["C", 0.3364, 0.5056, 0.5796], ["C", 0.504, 0.8377, 0.5791], ["C", 0.5039, 0.3373, 0.5794], ["C", 0.6693, 0.671, 0.5807], ["C", 0.8363, 0.0033, 0.5775], ["C", 0.6714, 0.1707, 0.5791], ["C", 0.8353, 0.503, 0.5792], ["C", 0.0042, 0.8373, 0.5799], ["C", 0.0044, 0.3402, 0.5805], ["Si", 0.1674, 0.6673, 0.5383], ["Si", 0.3338, 0.0017, 0.5384], ["Si", 0.1668, 0.1671, 0.5386], ["Si", 0.3337, 0.5011, 0.5387], ["Si", 0.5007, 0.8338, 0.5385], ["Si", 0.5006, 0.3338, 0.5386], ["Si", 0.6669, 0.6673, 0.539], ["Si", 0.8336, 0.0003, 0.5379], ["Si", 0.6673, 0.1672, 0.5384], ["Si", 0.8334, 0.5003, 0.5386], ["Si", 0.0007, 0.834, 0.5387], ["Si", 0.001, 0.3346, 0.5389], ["C", 0.1667, 0.5, 0.5251], ["C", 0.3333, 0.8333, 0.5251], ["C", 0.1667, 1.0, 0.5251], ["C", 0.3333, 0.3333, 0.5251], ["C", 0.5, 0.6667, 0.5251], ["C", 0.5, 0.1667, 0.5251], ["C", 0.6667, 0.5, 0.5251], ["C", 0.8333, 0.8333, 0.5251], ["C", 0.6667, 1.0, 0.5251], ["C", 0.8333, 0.3333, 0.5251], ["C", 0.0, 0.6667, 0.5251], ["C", 0.0, 0.1667, 0.5251], ["Si", 0.1667, 0.5, 0.4841], ["Si", 0.3333, 0.8333, 0.4841], ["Si", 0.1667, 1.0, 0.4841], ["Si", 0.3333, 0.3333, 0.4841], ["Si", 0.5, 0.6667, 0.4841], ["Si", 0.5, 0.1667, 0.4841], ["Si", 0.6667, 0.5, 0.4841], ["Si", 0.8333, 0.8333, 0.4841], ["Si", 0.6667, 1.0, 0.4841], ["Si", 0.8333, 0.3333, 0.4841], ["Si", 0.0, 0.6667, 0.4841], ["Si", 0.0, 0.1667, 0.4841], ["C", 0.1667, 0.6667, 0.4704], ["C", 0.3333, 0.0, 0.4704], ["C", 0.1667, 0.1667, 0.4704], ["C", 0.3333, 0.5, 0.4704], ["C", 0.5, 0.8333, 0.4704], ["C", 0.5, 0.3333, 0.4704], ["C", 0.6667, 0.6667, 0.4704], ["C", 0.8333, 0.0, 0.4704], ["C", 0.6667, 0.1667, 0.4704], ["C", 0.8333, 0.5, 0.4704], ["C", 0.0, 0.8333, 0.4704], ["C", 0.0, 0.3333, 0.4704], ["Si", 0.1667, 0.6667, 0.4296], ["Si", 0.3333, 0.0, 0.4296], ["Si", 0.1667, 0.1667, 0.4296], ["Si", 0.3333, 0.5, 0.4296], ["Si", 0.5, 0.8333, 0.4296], ["Si", 0.5, 0.3333, 0.4296], ["Si", 0.6667, 0.6667, 0.4296], ["Si", 0.8333, 0.0, 0.4296], ["Si", 0.6667, 0.1667, 0.4296], ["Si", 0.8333, 0.5, 0.4296], ["Si", 0.0, 0.8333, 0.4296], ["Si", 0.0, 0.3333, 0.4296], ["C", 1.0, 0.5, 0.4161], ["C", 0.1667, 0.8333, 0.4161], ["C", 0.0, 0.0, 0.4161], ["C", 0.1667, 0.3333, 0.4161], ["C", 0.3333, 0.6667, 0.4161], ["C", 0.3333, 0.1667, 0.4161], ["C", 0.5, 0.5, 0.4161], ["C", 0.6667, 0.8333, 0.4161], ["C", 0.5, 1.0, 0.4161], ["C", 0.6667, 0.3333, 0.4161], ["C", 0.8333, 0.6667, 0.4161], ["C", 0.8333, 0.1667, 0.4161], ["Si", 1.0, 0.5, 0.3751], ["Si", 0.1667, 0.8333, 0.3751], ["Si", 0.0, 0.0, 0.3751], ["Si", 0.1667, 0.3333, 0.3751], ["Si", 0.3333, 0.6667, 0.3751], ["Si", 0.3333, 0.1667, 0.3751], ["Si", 0.5, 0.5, 0.3751], ["Si", 0.6667, 0.8333, 0.3751], ["Si", 0.5, 1.0, 0.3751], ["Si", 0.6667, 0.3333, 0.3751], ["Si", 0.8333, 0.6667, 0.3751], ["Si", 0.8333, 0.1667, 0.3751], ["C", 0.1667, 0.6667, 0.3614], ["C", 0.3333, 0.0, 0.3614], ["C", 0.1667, 0.1667, 0.3614], ["C", 0.3333, 0.5, 0.3614], ["C", 0.5, 0.8333, 0.3614], ["C", 0.5, 0.3333, 0.3614], ["C", 0.6667, 0.6667, 0.3614], ["C", 0.8333, 0.0, 0.3614], ["C", 0.6667, 0.1667, 0.3614], ["C", 0.8333, 0.5, 0.3614], ["C", 0.0, 0.8333, 0.3614], ["C", 0.0, 0.3333, 0.3614], ["H", 0.1667, 0.6667, 0.3383], ["H", 0.3333, 0.0, 0.3383], ["H", 0.1667, 0.1667, 0.3383], ["H", 0.3333, 0.5, 0.3383], ["H", 0.5, 0.8333, 0.3383], ["H", 0.5, 0.3333, 0.3383], ["H", 0.6667, 0.6667, 0.3383], ["H", 0.8333, 0.0, 0.3383], ["H", 0.6667, 0.1667, 0.3383], ["H", 0.8333, 0.5, 0.3383], ["H", 0.0, 0.8333, 0.3383], ["H", 0.0, 0.3333, 0.3383], ["Si", 0.9972, 0.5062, 0.999], ["Si", 0.1626, 0.8321, 0.998], ["Si", 0.9989, 0.002, 1.0], ["Si", 0.1626, 0.3318, 0.0011], ["Si", 0.3316, 0.6635, 0.9991], ["Si", 0.3434, 0.1789, 0.9984], ["Si", 0.5025, 0.5043, 0.0023], ["Si", 0.6621, 0.827, 0.9996], ["Si", 0.4983, 0.0024, 0.9971], ["Si", 0.6697, 0.3401, 0.0019], ["Si", 0.8274, 0.6685, 0.0001], ["Si", 0.8305, 0.1665, 0.0004], ["C", 0.167, 0.6687, 0.0128], ["C", 0.3316, 0.0023, 0.011], ["C", 0.1692, 0.1676, 0.0133], ["C", 0.3308, 0.4987, 0.0138], ["C", 0.4973, 0.8347, 0.012], ["C", 0.5027, 0.3379, 0.0153], ["C", 0.666, 0.6685, 0.016], ["C", 0.8302, 0.9989, 0.0136], ["C", 0.6643, 0.1667, 0.0129], ["C", 0.8353, 0.5061, 0.0145], ["C", 0.9986, 0.8348, 0.0126], ["C", 0.9967, 0.337, 0.0134], ["Si", 0.1668, 0.6671, 0.0539], ["Si", 0.3329, 0.0002, 0.0532], ["Si", 0.1676, 0.1666, 0.0542], ["Si", 0.3327, 0.4998, 0.0546], ["Si", 0.4994, 0.8339, 0.0536], ["Si", 0.5001, 0.3339, 0.0551], ["Si", 0.667, 0.6671, 0.0554], ["Si", 0.8326, 0.9994, 0.0543], ["Si", 0.6659, 0.1658, 0.0541], ["Si", 0.834, 0.5014, 0.0547], ["Si", 0.9999, 0.8337, 0.054], ["Si", 0.9992, 0.3344, 0.0543], ["C", 0.1667, 0.5, 0.068], ["C", 0.3333, 0.8333, 0.068], ["C", 0.1667, 1.0, 0.068], ["C", 0.3333, 0.3333, 0.068], ["C", 0.5, 0.6667, 0.068], ["C", 0.5, 0.1667, 0.068], ["C", 0.6667, 0.5, 0.068], ["C", 0.8333, 0.8333, 0.068], ["C", 0.6667, 1.0, 0.068], ["C", 0.8333, 0.3333, 0.068], ["C", 0.0, 0.6667, 0.068], ["C", 0.0, 0.1667, 0.068], ["Si", 0.1667, 0.5, 0.109], ["Si", 0.3333, 0.8333, 0.109], ["Si", 0.1667, 1.0, 0.109], ["Si", 0.3333, 0.3333, 0.109], ["Si", 0.5, 0.6667, 0.109], ["Si", 0.5, 0.1667, 0.109], ["Si", 0.6667, 0.5, 0.109], ["Si", 0.8333, 0.8333, 0.109], ["Si", 0.6667, 1.0, 0.109], ["Si", 0.8333, 0.3333, 0.109], ["Si", 0.0, 0.6667, 0.109], ["Si", 0.0, 0.1667, 0.109], ["C", 0.1667, 0.6667, 0.1226], ["C", 0.3333, 0.0, 0.1226], ["C", 0.1667, 0.1667, 0.1226], ["C", 0.3333, 0.5, 0.1226], ["C", 0.5, 0.8333, 0.1226], ["C", 0.5, 0.3333, 0.1226], ["C", 0.6667, 0.6667, 0.1226], ["C", 0.8333, 0.0, 0.1226], ["C", 0.6667, 0.1667, 0.1226], ["C", 0.8333, 0.5, 0.1226], ["C", 0.0, 0.8333, 0.1226], ["C", 0.0, 0.3333, 0.1226], ["Si", 0.1667, 0.6667, 0.1635], ["Si", 0.3333, 0.0, 0.1635], ["Si", 0.1667, 0.1667, 0.1635], ["Si", 0.3333, 0.5, 0.1635], ["Si", 0.5, 0.8333, 0.1635], ["Si", 0.5, 0.3333, 0.1635], ["Si", 0.6667, 0.6667, 0.1635], ["Si", 0.8333, 0.0, 0.1635], ["Si", 0.6667, 0.1667, 0.1635], ["Si", 0.8333, 0.5, 0.1635], ["Si", 0.0, 0.8333, 0.1635], ["Si", 0.0, 0.3333, 0.1635], ["C", 1.0, 0.5, 0.177], ["C", 0.1667, 0.8333, 0.177], ["C", 0.0, 0.0, 0.177], ["C", 0.1667, 0.3333, 0.177], ["C", 0.3333, 0.6667, 0.177], ["C", 0.3333, 0.1667, 0.177], ["C", 0.5, 0.5, 0.177], ["C", 0.6667, 0.8333, 0.177], ["C", 0.5, 1.0, 0.177], ["C", 0.6667, 0.3333, 0.177], ["C", 0.8333, 0.6667, 0.177], ["C", 0.8333, 0.1667, 0.177], ["Si", 1.0, 0.5, 0.218], ["Si", 0.1667, 0.8333, 0.218], ["Si", 0.0, 0.0, 0.218], ["Si", 0.1667, 0.3333, 0.218], ["Si", 0.3333, 0.6667, 0.218], ["Si", 0.3333, 0.1667, 0.218], ["Si", 0.5, 0.5, 0.218], ["Si", 0.6667, 0.8333, 0.218], ["Si", 0.5, 1.0, 0.218], ["Si", 0.6667, 0.3333, 0.218], ["Si", 0.8333, 0.6667, 0.218], ["Si", 0.8333, 0.1667, 0.218], ["C", 0.1667, 0.6667, 0.2316], ["C", 0.3333, 0.0, 0.2316], ["C", 0.1667, 0.1667, 0.2316], ["C", 0.3333, 0.5, 0.2316], ["C", 0.5, 0.8333, 0.2316], ["C", 0.5, 0.3333, 0.2316], ["C", 0.6667, 0.6667, 0.2316], ["C", 0.8333, 0.0, 0.2316], ["C", 0.6667, 0.1667, 0.2316], ["C", 0.8333, 0.5, 0.2316], ["C", 0.0, 0.8333, 0.2316], ["C", 0.0, 0.3333, 0.2316], ["H", 0.1667, 0.6667, 0.2548], ["H", 0.3333, 0.0, 0.2548], ["H", 0.1667, 0.1667, 0.2548], ["H", 0.3333, 0.5, 0.2548], ["H", 0.5, 0.8333, 0.2548], ["H", 0.5, 0.3333, 0.2548], ["H", 0.6667, 0.6667, 0.2548], ["H", 0.8333, 0.0, 0.2548], ["H", 0.6667, 0.1667, 0.2548], ["H", 0.8333, 0.5, 0.2548], ["H", 0.0, 0.8333, 0.2548], ["H", 0.0, 0.3333, 0.2548], ["O", 0.1336, 0.3064, 0.9663], ["Ge", 0.5479, 0.3459, 0.9438], ["O", 0.3373, 0.3571, 0.6766], ["O", 0.734, 0.8375, 0.7278], ["O", 0.1942, 0.341, 0.6284], ["O", 0.9721, 0.117, 0.7262], ["O", 0.842, 0.9244, 0.8244], ["O", 0.6464, 0.7892, 0.9655], ["O", 0.5428, 0.0841, 0.782], ["O", 0.3214, 0.1259, 0.8673], ["O", 0.7115, 0.6177, 0.7564], ["O", 0.2275, 0.2559, 0.817], ["Si", 0.1729, 0.2858, 0.907], ["Si", 0.2583, 0.0641, 0.9003], ["O", 0.1763, 0.648, 0.9215], ["O", 0.4589, 0.4159, 0.8485], ["O", 0.3396, 0.9844, 0.914], ["O", 0.9648, 0.6812, 0.9155], ["Ge", 0.3771, 0.9272, 0.7147], ["Ge", 0.123, 0.96, 0.7887], ["O", 0.4713, 0.1061, 0.728], ["Ge", 0.8754, 0.9727, 0.7482], ["O", 0.3357, 0.1986, 0.6288], ["Si", 0.8092, 0.039, 0.8094], ["O", 0.4988, 0.0082, 0.9616], ["O", 0.0212, 0.431, 0.7465], ["Ge", 0.3344, 0.289, 0.7714], ["Si", 0.398, 0.6698, 0.7846], ["Ge", 0.7035, 0.3111, 0.6645], ["O", 0.2532, 0.6576, 0.7706], ["O", 0.6948, 0.8685, 0.6282], ["O", 0.1106, 0.7597, 0.8636], ["Ge", 0.1255, 0.3299, 0.8026], ["O", 0.268, 0.1036, 0.7701], ["O", 0.3429, 0.6943, 0.6287], ["O", 0.9123, 0.5625, 0.7787], ["O", 0.1621, 0.8183, 0.7971], ["O", 0.9927, 0.5274, 0.9636], ["O", 0.8419, 0.6693, 0.6282], ["Si", 0.8163, 0.5531, 0.7504], ["O", 0.8104, 0.6723, 0.965], ["O", 0.1962, 0.865, 0.7226], ["O", 0.5532, 0.3055, 0.6829], ["O", 0.7229, 0.7746, 0.9181], ["Ge", 0.0669, 0.5436, 0.7771], ["O", 0.3876, 0.8835, 0.6791], ["O", 0.2485, 0.4458, 0.9192], ["O", 0.4933, 0.3979, 0.7908], ["O", 0.0445, 0.7602, 0.6742], ["O", 0.1288, 0.9924, 0.8265], ["Ge", 0.7436, 0.7789, 0.8483], ["Ge", 0.5185, 0.9839, 0.8141], ["O", 0.6821, 0.3571, 0.9674], ["Ge", 0.612, 0.8381, 0.9047], ["O", 0.2068, 0.3449, 0.7681], ["O", 0.8587, 0.7396, 0.8673], ["Ge", 0.1981, 0.8747, 0.835], ["Si", 0.5062, 0.0535, 0.9274], ["O", 0.0005, 0.3309, 0.6931], ["O", 0.6704, 0.3279, 0.6281], ["O", 0.9794, 0.0046, 0.6277], ["Si", 0.0715, 0.7189, 0.7064], ["Si", 0.1021, 0.4556, 0.7155], ["O", 0.6359, 0.8313, 0.8668], ["Ge", 0.6172, 0.0327, 0.7536], ["O", 0.3822, 0.2137, 0.9639], ["Si", 0.9998, 0.7786, 0.8867], ["O", 0.4817, 0.4839, 0.6284], ["Ge", 0.8553, 0.1554, 0.6999], ["Ge", 0.3497, 0.8522, 0.643], ["O", 0.5199, 0.5164, 0.9673], ["Si", 0.3829, 0.4392, 0.7071], ["Si", 0.4972, 0.5018, 0.8181], ["O", 0.4048, 0.328, 0.7316], ["O", 0.9947, 0.0219, 0.9646], ["O", 0.8442, 0.1541, 0.6268], ["O", 0.5644, 0.2227, 0.9201], ["O", 0.544, 0.58, 0.7088], ["O", 0.7494, 0.1517, 0.731], ["O", 0.4373, 0.7023, 0.9107], ["O", 0.9284, 0.6533, 0.7257], ["O", 0.4972, 0.0031, 0.6269], ["O", 0.1414, 0.8101, 0.9626], ["Si", 0.9898, 0.1642, 0.9529], ["O", 0.482, 0.8764, 0.7356], ["O", 0.8494, 0.021, 0.6759], ["Si", 0.6208, 0.6746, 0.7382], ["O", 0.3256, 0.6415, 0.9642], ["O", 0.3873, 0.9541, 0.8389], ["O", 0.192, 0.8436, 0.6275], ["O", 0.8391, 0.4831, 0.6751], ["O", 0.4932, 0.8205, 0.801], ["O", 0.745, 0.9836, 0.7745], ["Si", 0.2979, 0.6078, 0.9299], ["Si", 0.6672, 0.6558, 0.9465], ["O", 0.0079, 0.1855, 0.9184], ["O", 0.0749, 0.4596, 0.8094], ["O", 0.6968, 0.0709, 0.8268], ["O", 0.8451, 0.1621, 0.9648], ["O", 0.0104, 0.5304, 0.6281], ["O", 0.6055, 0.9978, 0.9108], ["O", 0.9562, 0.1779, 0.8003], ["O", 0.2614, 0.4719, 0.7175], ["O", 0.966, 0.905, 0.7686], ["O", 0.1363, 0.6115, 0.7027], ["Ge", 0.2911, 0.2589, 0.8528], ["O", 0.7181, 0.168, 0.6767], ["Si", 0.0623, 0.6668, 0.9413], ["Si", 0.84, 0.0113, 0.6416], ["Si", 0.3377, 0.3436, 0.642], ["O", 0.6532, 0.6432, 0.822], ["O", 0.268, 0.2084, 0.9149], ["O", 0.0876, 0.9476, 0.8963], ["O", 0.4923, 0.652, 0.7594], ["Ge", 0.5492, 0.2876, 0.7199], ["O", 0.1654, 0.2864, 0.8715], ["Ge", 0.9418, 0.6182, 0.6503], ["O", 0.7076, 0.3876, 0.739], ["O", 0.6201, 0.5087, 0.9238], ["O", 0.3738, 0.5474, 0.8092]]}, "structure_after_r2scan": {"lattice_angstrom": [[9.228, 5.328, 0.0], [-9.228, 5.328, 0.0], [0.0, 0.0, 46.209]], "sites_fractional": [["Si", 0.0029, 0.505, 0.5929], ["Si", 0.1714, 0.8361, 0.5923], ["Si", 0.9991, 0.0009, 0.5926], ["Si", 0.1694, 0.3346, 0.5932], ["Si", 0.3357, 0.6692, 0.5927], ["Si", 0.3343, 0.1696, 0.5929], ["Si", 0.5002, 0.4991, 0.5933], ["Si", 0.6698, 0.8371, 0.5926], ["Si", 0.503, 0.0025, 0.5919], ["Si", 0.6681, 0.3313, 0.5928], ["Si", 0.8351, 0.6663, 0.5933], ["Si", 0.8359, 0.1655, 0.5922], ["C", 0.1692, 0.6687, 0.5788], ["C", 0.3359, 0.004, 0.5793], ["C", 0.1667, 0.1668, 0.5793], ["C", 0.3351, 0.5022, 0.5796], ["C", 0.5024, 0.8348, 0.5791], ["C", 0.5027, 0.3342, 0.5794], ["C", 0.6676, 0.6672, 0.5809], ["C", 0.8348, 0.0005, 0.5777], ["C", 0.6697, 0.1671, 0.5793], ["C", 0.8338, 0.4999, 0.5795], ["C", 0.0023, 0.8343, 0.5803], ["C", 0.0026, 0.3362, 0.5807], ["Si", 0.167, 0.6668, 0.5383], ["Si", 0.3336, 0.001, 0.5384], ["Si", 0.1664, 0.1664, 0.5386], ["Si", 0.3335, 0.5006, 0.5387], ["Si", 0.5005, 0.8335, 0.5384], ["Si", 0.5005, 0.3334, 0.5386], ["Si", 0.6665, 0.6664, 0.539], ["Si", 0.8334, 0.0, 0.5379], ["Si", 0.667, 0.1664, 0.5384], ["Si", 0.8332, 0.4998, 0.5386], ["Si", 0.0005, 0.8335, 0.5388], ["Si", 0.0007, 0.3339, 0.5389], ["C", 0.1667, 0.5, 0.5251], ["C", 0.3333, 0.8333, 0.5251], ["C", 0.1667, 1.0, 0.5251], ["C", 0.3333, 0.3333, 0.5251], ["C", 0.5, 0.6667, 0.5251], ["C", 0.5, 0.1667, 0.5251], ["C", 0.6667, 0.5, 0.5251], ["C", 0.8333, 0.8333, 0.5251], ["C", 0.6667, 1.0, 0.5251], ["C", 0.8333, 0.3333, 0.5251], ["C", 0.0, 0.6667, 0.5251], ["C", 0.0, 0.1667, 0.5251], ["Si", 0.1667, 0.5, 0.4841], ["Si", 0.3333, 0.8333, 0.4841], ["Si", 0.1667, 1.0, 0.4841], ["Si", 0.3333, 0.3333, 0.4841], ["Si", 0.5, 0.6667, 0.4841], ["Si", 0.5, 0.1667, 0.4841], ["Si", 0.6667, 0.5, 0.4841], ["Si", 0.8333, 0.8333, 0.4841], ["Si", 0.6667, 1.0, 0.4841], ["Si", 0.8333, 0.3333, 0.4841], ["Si", 0.0, 0.6667, 0.4841], ["Si", 0.0, 0.1667, 0.4841], ["C", 0.1667, 0.6667, 0.4704], ["C", 0.3333, 0.0, 0.4704], ["C", 0.1667, 0.1667, 0.4704], ["C", 0.3333, 0.5, 0.4704], ["C", 0.5, 0.8333, 0.4704], ["C", 0.5, 0.3333, 0.4704], ["C", 0.6667, 0.6667, 0.4704], ["C", 0.8333, 0.0, 0.4704], ["C", 0.6667, 0.1667, 0.4704], ["C", 0.8333, 0.5, 0.4704], ["C", 0.0, 0.8333, 0.4704], ["C", 0.0, 0.3333, 0.4704], ["Si", 0.1667, 0.6667, 0.4296], ["Si", 0.3333, 0.0, 0.4296], ["Si", 0.1667, 0.1667, 0.4296], ["Si", 0.3333, 0.5, 0.4296], ["Si", 0.5, 0.8333, 0.4296], ["Si", 0.5, 0.3333, 0.4296], ["Si", 0.6667, 0.6667, 0.4296], ["Si", 0.8333, 0.0, 0.4296], ["Si", 0.6667, 0.1667, 0.4296], ["Si", 0.8333, 0.5, 0.4296], ["Si", 0.0, 0.8333, 0.4296], ["Si", 0.0, 0.3333, 0.4296], ["C", 1.0, 0.5, 0.4161], ["C", 0.1667, 0.8333, 0.4161], ["C", 0.0, 0.0, 0.4161], ["C", 0.1667, 0.3333, 0.4161], ["C", 0.3333, 0.6667, 0.4161], ["C", 0.3333, 0.1667, 0.4161], ["C", 0.5, 0.5, 0.4161], ["C", 0.6667, 0.8333, 0.4161], ["C", 0.5, 1.0, 0.4161], ["C", 0.6667, 0.3333, 0.4161], ["C", 0.8333, 0.6667, 0.4161], ["C", 0.8333, 0.1667, 0.4161], ["Si", 1.0, 0.5, 0.3751], ["Si", 0.1667, 0.8333, 0.3751], ["Si", 0.0, 0.0, 0.3751], ["Si", 0.1667, 0.3333, 0.3751], ["Si", 0.3333, 0.6667, 0.3751], ["Si", 0.3333, 0.1667, 0.3751], ["Si", 0.5, 0.5, 0.3751], ["Si", 0.6667, 0.8333, 0.3751], ["Si", 0.5, 1.0, 0.3751], ["Si", 0.6667, 0.3333, 0.3751], ["Si", 0.8333, 0.6667, 0.3751], ["Si", 0.8333, 0.1667, 0.3751], ["C", 0.1667, 0.6667, 0.3614], ["C", 0.3333, 0.0, 0.3614], ["C", 0.1667, 0.1667, 0.3614], ["C", 0.3333, 0.5, 0.3614], ["C", 0.5, 0.8333, 0.3614], ["C", 0.5, 0.3333, 0.3614], ["C", 0.6667, 0.6667, 0.3614], ["C", 0.8333, 0.0, 0.3614], ["C", 0.6667, 0.1667, 0.3614], ["C", 0.8333, 0.5, 0.3614], ["C", 0.0, 0.8333, 0.3614], ["C", 0.0, 0.3333, 0.3614], ["H", 0.1667, 0.6667, 0.3383], ["H", 0.3333, 0.0, 0.3383], ["H", 0.1667, 0.1667, 0.3383], ["H", 0.3333, 0.5, 0.3383], ["H", 0.5, 0.8333, 0.3383], ["H", 0.5, 0.3333, 0.3383], ["H", 0.6667, 0.6667, 0.3383], ["H", 0.8333, 0.0, 0.3383], ["H", 0.6667, 0.1667, 0.3383], ["H", 0.8333, 0.5, 0.3383], ["H", 0.0, 0.8333, 0.3383], ["H", 0.0, 0.3333, 0.3383], ["Si", 0.9952, 0.5008, 0.0003], ["Si", 0.1606, 0.8269, 0.9981], ["Si", 0.998, 0.9995, 0.0003], ["Si", 0.1614, 0.3293, 0.0016], ["Si", 0.3303, 0.6605, 0.9994], ["Si", 0.3415, 0.1753, 0.9987], ["Si", 0.5008, 0.5019, 0.0026], ["Si", 0.6617, 0.8248, 0.9997], ["Si", 0.4974, 0.9988, 0.9976], ["Si", 0.6682, 0.3365, 0.0021], ["Si", 0.8261, 0.665, 0.0005], ["Si", 0.8294, 0.1637, 0.0009], ["C", 0.166, 0.6653, 0.0131], ["C", 0.3299, 0.9986, 0.0107], ["C", 0.1685, 0.1652, 0.0134], ["C", 0.3295, 0.4963, 0.0139], ["C", 0.4966, 0.8319, 0.0119], ["C", 0.5013, 0.3353, 0.0152], ["C", 0.665, 0.6661, 0.0161], ["C", 0.8293, 0.9962, 0.0136], ["C", 0.663, 0.1638, 0.013], ["C", 0.8333, 0.5026, 0.0147], ["C", 0.9978, 0.8321, 0.0124], ["C", 0.9956, 0.3335, 0.0139], ["Si", 0.1668, 0.6666, 0.0541], ["Si", 0.3324, 0.9995, 0.0532], ["Si", 0.1676, 0.1662, 0.0543], ["Si", 0.3324, 0.4992, 0.0547], ["Si", 0.4993, 0.8333, 0.0536], ["Si", 0.5, 0.3336, 0.0551], ["Si", 0.6668, 0.6667, 0.0554], ["Si", 0.8321, 0.9987, 0.0543], ["Si", 0.6657, 0.1654, 0.0542], ["Si", 0.8334, 0.5008, 0.0549], ["Si", 0.9997, 0.8332, 0.0539], ["Si", 0.999, 0.3337, 0.0546], ["C", 0.1667, 0.5, 0.068], ["C", 0.3333, 0.8333, 0.068], ["C", 0.1667, 1.0, 0.068], ["C", 0.3333, 0.3333, 0.068], ["C", 0.5, 0.6667, 0.068], ["C", 0.5, 0.1667, 0.068], ["C", 0.6667, 0.5, 0.068], ["C", 0.8333, 0.8333, 0.068], ["C", 0.6667, 1.0, 0.068], ["C", 0.8333, 0.3333, 0.068], ["C", 0.0, 0.6667, 0.068], ["C", 0.0, 0.1667, 0.068], ["Si", 0.1667, 0.5, 0.109], ["Si", 0.3333, 0.8333, 0.109], ["Si", 0.1667, 1.0, 0.109], ["Si", 0.3333, 0.3333, 0.109], ["Si", 0.5, 0.6667, 0.109], ["Si", 0.5, 0.1667, 0.109], ["Si", 0.6667, 0.5, 0.109], ["Si", 0.8333, 0.8333, 0.109], ["Si", 0.6667, 1.0, 0.109], ["Si", 0.8333, 0.3333, 0.109], ["Si", 0.0, 0.6667, 0.109], ["Si", 0.0, 0.1667, 0.109], ["C", 0.1667, 0.6667, 0.1226], ["C", 0.3333, 0.0, 0.1226], ["C", 0.1667, 0.1667, 0.1226], ["C", 0.3333, 0.5, 0.1226], ["C", 0.5, 0.8333, 0.1226], ["C", 0.5, 0.3333, 0.1226], ["C", 0.6667, 0.6667, 0.1226], ["C", 0.8333, 0.0, 0.1226], ["C", 0.6667, 0.1667, 0.1226], ["C", 0.8333, 0.5, 0.1226], ["C", 0.0, 0.8333, 0.1226], ["C", 0.0, 0.3333, 0.1226], ["Si", 0.1667, 0.6667, 0.1635], ["Si", 0.3333, 0.0, 0.1635], ["Si", 0.1667, 0.1667, 0.1635], ["Si", 0.3333, 0.5, 0.1635], ["Si", 0.5, 0.8333, 0.1635], ["Si", 0.5, 0.3333, 0.1635], ["Si", 0.6667, 0.6667, 0.1635], ["Si", 0.8333, 0.0, 0.1635], ["Si", 0.6667, 0.1667, 0.1635], ["Si", 0.8333, 0.5, 0.1635], ["Si", 0.0, 0.8333, 0.1635], ["Si", 0.0, 0.3333, 0.1635], ["C", 1.0, 0.5, 0.177], ["C", 0.1667, 0.8333, 0.177], ["C", 0.0, 0.0, 0.177], ["C", 0.1667, 0.3333, 0.177], ["C", 0.3333, 0.6667, 0.177], ["C", 0.3333, 0.1667, 0.177], ["C", 0.5, 0.5, 0.177], ["C", 0.6667, 0.8333, 0.177], ["C", 0.5, 1.0, 0.177], ["C", 0.6667, 0.3333, 0.177], ["C", 0.8333, 0.6667, 0.177], ["C", 0.8333, 0.1667, 0.177], ["Si", 1.0, 0.5, 0.218], ["Si", 0.1667, 0.8333, 0.218], ["Si", 0.0, 0.0, 0.218], ["Si", 0.1667, 0.3333, 0.218], ["Si", 0.3333, 0.6667, 0.218], ["Si", 0.3333, 0.1667, 0.218], ["Si", 0.5, 0.5, 0.218], ["Si", 0.6667, 0.8333, 0.218], ["Si", 0.5, 1.0, 0.218], ["Si", 0.6667, 0.3333, 0.218], ["Si", 0.8333, 0.6667, 0.218], ["Si", 0.8333, 0.1667, 0.218], ["C", 0.1667, 0.6667, 0.2316], ["C", 0.3333, 0.0, 0.2316], ["C", 0.1667, 0.1667, 0.2316], ["C", 0.3333, 0.5, 0.2316], ["C", 0.5, 0.8333, 0.2316], ["C", 0.5, 0.3333, 0.2316], ["C", 0.6667, 0.6667, 0.2316], ["C", 0.8333, 0.0, 0.2316], ["C", 0.6667, 0.1667, 0.2316], ["C", 0.8333, 0.5, 0.2316], ["C", 0.0, 0.8333, 0.2316], ["C", 0.0, 0.3333, 0.2316], ["H", 0.1667, 0.6667, 0.2548], ["H", 0.3333, 0.0, 0.2548], ["H", 0.1667, 0.1667, 0.2548], ["H", 0.3333, 0.5, 0.2548], ["H", 0.5, 0.8333, 0.2548], ["H", 0.5, 0.3333, 0.2548], ["H", 0.6667, 0.6667, 0.2548], ["H", 0.8333, 0.0, 0.2548], ["H", 0.6667, 0.1667, 0.2548], ["H", 0.8333, 0.5, 0.2548], ["H", 0.0, 0.8333, 0.2548], ["H", 0.0, 0.3333, 0.2548], ["O", 0.1312, 0.3042, 0.9667], ["Ge", 0.5442, 0.3325, 0.9437], ["O", 0.33, 0.3372, 0.6764], ["O", 0.7274, 0.8052, 0.7278], ["O", 0.1915, 0.3351, 0.6286], ["O", 0.9603, 0.0892, 0.7261], ["O", 0.829, 0.8916, 0.8244], ["O", 0.6487, 0.7875, 0.9654], ["O", 0.5326, 0.0513, 0.7818], ["O", 0.3008, 0.0946, 0.8674], ["O", 0.7017, 0.5863, 0.7574], ["O", 0.2144, 0.2246, 0.8185], ["Si", 0.1748, 0.2782, 0.9078], ["Si", 0.2479, 0.043, 0.9014], ["O", 0.1618, 0.6214, 0.9219], ["O", 0.4522, 0.3838, 0.8488], ["O", 0.3353, 0.9692, 0.9147], ["O", 0.9546, 0.6596, 0.9166], ["Ge", 0.3666, 0.8994, 0.7147], ["Ge", 0.1132, 0.9264, 0.7887], ["O", 0.4602, 0.078, 0.7278], ["Ge", 0.8673, 0.9431, 0.7478], ["O", 0.3325, 0.1903, 0.6286], ["Si", 0.797, 0.0046, 0.8087], ["O", 0.4984, 0.0015, 0.9618], ["O", 0.0121, 0.3981, 0.7472], ["Ge", 0.3277, 0.2558, 0.7714], ["Si", 0.3889, 0.6393, 0.7859], ["Ge", 0.6961, 0.293, 0.6637], ["O", 0.2424, 0.6231, 0.7721], ["O", 0.6898, 0.8594, 0.6279], ["O", 0.1069, 0.7426, 0.8655], ["Ge", 0.1122, 0.2913, 0.8021], ["O", 0.2633, 0.0712, 0.7713], ["O", 0.3402, 0.6865, 0.6285], ["O", 0.9017, 0.5285, 0.7792], ["O", 0.1539, 0.7874, 0.7986], ["O", 0.9866, 0.5142, 0.9649], ["O", 0.8393, 0.6624, 0.6289], ["Si", 0.8063, 0.5219, 0.7509], ["O", 0.8069, 0.6643, 0.9653], ["O", 0.1868, 0.8349, 0.7242], ["O", 0.5444, 0.284, 0.6825], ["O", 0.7119, 0.7573, 0.9179], ["Ge", 0.0558, 0.5092, 0.778], ["O", 0.3735, 0.8551, 0.6792], ["O", 0.2618, 0.4381, 0.9202], ["O", 0.4842, 0.3654, 0.7913], ["O", 0.0388, 0.7361, 0.6754], ["O", 0.112, 0.9603, 0.8262], ["Ge", 0.7325, 0.751, 0.8495], ["Ge", 0.5088, 0.9558, 0.8145], ["O", 0.6783, 0.3488, 0.9675], ["Ge", 0.6041, 0.8242, 0.905], ["O", 0.1977, 0.3077, 0.7683], ["O", 0.8527, 0.7173, 0.8678], ["Ge", 0.1903, 0.8533, 0.8363], ["Si", 0.504, 0.0417, 0.9276], ["O", 0.9916, 0.3052, 0.6936], ["O", 0.6665, 0.3205, 0.628], ["O", 0.9765, 0.0001, 0.6278], ["Si", 0.063, 0.6904, 0.7073], ["Si", 0.094, 0.4269, 0.7163], ["O", 0.6276, 0.8094, 0.867], ["Ge", 0.6065, 0.9992, 0.7537], ["O", 0.379, 0.209, 0.9639], ["Si", 0.9914, 0.7578, 0.8882], ["O", 0.4778, 0.4764, 0.6287], ["Ge", 0.8441, 0.1318, 0.7003], ["Ge", 0.3456, 0.8427, 0.6425], ["O", 0.5156, 0.5159, 0.9676], ["Si", 0.3736, 0.4106, 0.7075], ["Si", 0.49, 0.4707, 0.8186], ["O", 0.3959, 0.2973, 0.7316], ["O", 0.9947, 0.0202, 0.9647], ["O", 0.8375, 0.1463, 0.6275], ["O", 0.5595, 0.2096, 0.9199], ["O", 0.5338, 0.5503, 0.7102], ["O", 0.7395, 0.1219, 0.7319], ["O", 0.4245, 0.7009, 0.9099], ["O", 0.9197, 0.6233, 0.7266], ["O", 0.4939, 0.9969, 0.6276], ["O", 0.1372, 0.7968, 0.9625], ["Si", 0.9884, 0.1619, 0.9534], ["O", 0.4703, 0.846, 0.7354], ["O", 0.8358, 0.0007, 0.6757], ["Si", 0.6127, 0.6452, 0.7391], ["O", 0.324, 0.638, 0.9643], ["O", 0.3808, 0.9373, 0.839], ["O", 0.189, 0.8382, 0.6281], ["O", 0.8302, 0.4647, 0.6749], ["O", 0.4776, 0.7873, 0.8035], ["O", 0.73, 0.9452, 0.7742], ["Si", 0.2936, 0.5967, 0.9304], ["Si", 0.6617, 0.6458, 0.9476], ["O", 0.0089, 0.1833, 0.9189], ["O", 0.0612, 0.4197, 0.8096], ["O", 0.6893, 0.0432, 0.8259], ["O", 0.8438, 0.1592, 0.9651], ["O", 0.0073, 0.5211, 0.6283], ["O", 0.6047, 0.9879, 0.9107], ["O", 0.9449, 0.1385, 0.7979], ["O", 0.2518, 0.4407, 0.7189], ["O", 0.9593, 0.876, 0.7679], ["O", 0.1291, 0.584, 0.7043], ["Ge", 0.2801, 0.2353, 0.854], ["O", 0.7064, 0.1521, 0.6788], ["Si", 0.0553, 0.6498, 0.9424], ["Si", 0.8339, 0.0014, 0.6412], ["Si", 0.3338, 0.3342, 0.6416], ["O", 0.6444, 0.6127, 0.8234], ["O", 0.2625, 0.1916, 0.9145], ["O", 0.0766, 0.9261, 0.8985], ["O", 0.4889, 0.6303, 0.7608], ["Ge", 0.5417, 0.2585, 0.7191], ["O", 0.1665, 0.2801, 0.8724], ["Ge", 0.9329, 0.6019, 0.6503], ["O", 0.6965, 0.3566, 0.7395], ["O", 0.6139, 0.496, 0.9245], ["O", 0.3659, 0.5147, 0.8096]]}, "definitions": "The barrier for holes is the channel's valence edge less the insulator's, and that for electrons is the insulator's conduction edge less the channel's. By our own rule, the glass's valence edge passes over one filled level for every 20 anions, which in oxides usually puts it 0.2 to 0.7 eV under the highest, and with nitrogen can put it further. Its conduction edge passes over up to as many empty levels that are spread over fewer than ten atoms.", "run_times": ["r²SCAN and HSE06 on the channel's crystal (8 atoms): 8 s on 16 vCPUs (Intel Xeon).", "melt, quench and vibrations of the glass with PET-MAD, 6 runs (114 atoms): 1,034 to 2,218 s each on 4 vCPUs (AMD EPYC, Intel Xeon).", "r²SCAN relaxation of the glass in the DFT code, 6 runs (114 atoms): 96 to 491 s each on 16 vCPUs (AMD EPYC).", "levels of the glass in the DFT code, once with HSE06 and twice with dielectric-dependent PBE0, 6 runs (114 atoms): 272 to 315 s each on 16 vCPUs (AMD EPYC).", "melt and quench of the insulator on the channel with PET-MAD, 10 runs (288 atoms): 1,221 to 1,894 s each on 16 vCPUs (AMD EPYC, Intel Xeon).", "r²SCAN relaxation of the stack in the DFT code, 10 runs (384 atoms): 221 to 1,138 s each on 16 vCPUs (AMD EPYC, Intel Xeon)."]}